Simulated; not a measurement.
{"formula": "Sc2AuAlC", "space_group": "P4/mmm", "property": "optical response and colour of a metal", "method": {"name": "r²SCAN", "program": "dft", "known_error": "In our tests on 21 metals, its reflectance near 633 nm missed the measured one by 4 percentage points in the median, but by 19 to 28 in copper, TiN and AuAl₂, and in an earlier test by 38 in VN."}, "notes": ["The spectrum is that of independent particles, without local fields or spin–orbit coupling. The free electrons' damping isn't calculated, but taken as 0.1 eV. The transitions between bands are smeared by 0.1 eV, and their lifetimes, which would smooth peaks and dips, are left out.", "A reflectance is a flat surface's at normal incidence, and the colour is that of its mirror reflection in daylight. They and ε are means over polarisations. The film is free-standing and has that mean ε, and the sunlight is AM1.5G. The sphere is far smaller than the wavelength, and a value for a range is a mean over photon energy. The dip is the lowest clear local minimum from 390 to 750 nm, and its place is only rough.", "r²SCAN puts the filled d bands of Au too high, so any transitions from them begin too low, in a true metal by some tenths of an eV.", "The lowest plasmon is taken as the first energy at which ε₁ rises through zero with an ε₂ under 2, or under 5 if that zero is sharp. The strongest peak of energy loss can lie far higher. Over 8 eV ε₁ often grazes zero, so the plasmon can be many eV wide, and another zero could have counted. Its energy hasn't been tested against measurement."], "structure": {"cell": {"a": 4.549, "c": 3.891}, "sites": [["Sc", "2e", 0, 0.5, 0.5], ["Au", "1a", 0, 0, 0], ["Al", "1c", 0.5, 0.5, 0], ["C", "1d", 0.5, 0.5, 0.5]], "relaxed_in": "r²SCAN", "starting_structure": "a calculated one from the Alexandria database"}, "values": {"unscreened_plasma_energy_of_free_electrons_eV": 4.54, "polarisation_of_plasmon_and_onset": "none, as they are those of the mean ε", "lowest_plasmon_eV": 14.02, "interband_onset_eV": null, "reflectance_percent": {"450 nm": 43, "550 nm": 46, "633 nm": 49, "650 nm": 50}, "permittivity_at_633_nm": {"ε1": -1.2, "ε2": 13}, "dip_in_reflectance": {"wavelength_nm": 450, "reflectance_percent": 43}, "interband_ε2": {"0.5 eV": 32, "0.75 eV": 32, "1 eV": 35, "1.25 eV": 20, "1.5 eV": 15, "2 eV": 13, "3 eV": 12, "5 eV": 6.0}, "plasmonic_quality_−ε1/ε2_at_633_nm": 0.09, "colour_CIELAB": {"L*": 74, "a*": 2, "b*": 3, "C*": 4}, "sunlight_absorbed_by_an_opaque_piece_percent": 44, "daylight_through_a_10_nm_film_percent": 36, "width_of_hyperbolic_range_eV": 0.0, "absorption_of_a_small_sphere_in_water_um2_per_um3": {"400 to 700 nm": 20, "700 to 1350 nm": 7.4}, "mean_interband_ε2_from_800_to_2500_nm": 27}, "ground_state": {"method": "r²SCAN", "program": "dft", "energy_above_hull_meV_per_atom": 65, "magnetic_order": "none"}, "notes_on_the_results": {"notes": ["The free electrons' plasma energy is 4.54 eV (4.5 across c and 4.6 along c). The mean ε₁ first rises through zero at 2.24 eV, but with an ε₂ of 11 that is too damped to count as a plasmon. The lowest zero that is sharp, or has little loss, is the plasmon at 14.02 eV.", "Up to 8 eV, the mean ε₂ of the transitions between bands has local peaks of 36 at 0.9 eV and 8.1 at 5.6 eV. It is already over 1 at 0.3 eV, the lowest energy that is looked at, so no onset is given. A clear window, in which it stays under 1 just above the plasmon, is looked for only where the plasmon lies under 5 eV.", "At 633 nm, by axis, ε is 1.1 + 13i across c and −5.7 + 13i along c. Depending on the polarisation, it reflects 45% across c and 57% along c, a contrast of 12 points.", "Between 0.5 and 5 eV, a small sphere of it in water absorbs with its most prominent peak at 4.04 eV, where its cross-section for each volume is 58 μm² per μm³ and ε is −0.70 + 6.2i. The sphere's plasmon needs ε₁ near −3.5 and a small ε₂.", "From 1.69 eV to 2.71 eV, ε₁ is negative for one polarisation and positive for another, and that is the widest of several such stretches. But to count as hyperbolic it has to be larger in size than ε₂ in both, and no such range is 0.05 eV wide. Within that stretch it comes nearest at 2.40 eV, where ε is 3.7 + 13i across c and −2.5 + 8.5i along c."]}, "run_times": {"this_property": ["r²SCAN single point with independent-particle optics (5 atoms, 700 k-points, 175-point k-mesh for the optics, 60 bands, k·p interpolation between the k-points): 24 s on 4 vCPUs (AMD EPYC)."]}}